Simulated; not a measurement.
{"formula": "Zn(N3)2", "space_group": "C2", "property": "electronic permittivity and Born charges", "method": {"name": "HSE06 perturbation theory, with the ions held, on the structure from r²SCAN", "program": "dft", "known_error": "In our tests of HSE06 on 19 crystals without moments, the electronic permittivity was typically 2% from the measured one, and at worst 35% too low."}, "notes": ["The indices and the reflectance, at normal incidence, hold well below the gap and above the vibrations, and the polarisability is by Clausius and Mossotti's relation. A single permittivity is a mean over directions, and the single index and the reflectance follow from the mean electronic permittivity. The principal indices are listed lowest first, and the birefringence is their spread.", "Tensors have x along a and y in the plane of a and b, and a Born tensor is that of the atom at its site's listed position, with a row for each direction of the field. An element's sites are numbered in the structure's order.", "The structure's stability wasn't tested in HSE06.", "The remaining notes are on the crystal's structure and ground state.", "r²SCAN makes azides too stable beside N₂. So an azide can seem stable though the real one would release energy by giving off N₂.", "The gap in r²SCAN is typically 20 to 30% too narrow, by our tests."], "values": {"electronic_permittivity": 2.81, "refractive_index": 1.68, "principal_refractive_indices": [1.487, 1.634, 1.887], "birefringence": 0.4, "reflectance_below_the_gap": 0.064, "electronic_polarisability_Å3_per_formula_unit": 8.87, "electronic_permittivity_tensor": [[2.21, 0, -0.06], [0, 2.67, 0], [-0.06, 0, 3.56]], "born_charges_e": [{"site": "Zn", "mean": 2.3, "tensor": [[1.92, -0.07, 0.04], [0.29, 2.2, 0.11], [-0.1, 0.19, 2.76]]}, {"site": "N1", "mean": -0.73, "tensor": [[-0.11, 0, 0], [0, -1.93, 0], [-0.02, 0, -0.16]]}, {"site": "N2", "mean": 1.2, "tensor": [[-0.16, 0, 0.03], [0, 3.63, 0], [0.04, 0, 0.12]]}, {"site": "N3", "mean": -1.61, "tensor": [[-1.14, 0, 0.16], [0, -2.91, 0], [0.3, 0, -0.79]]}, {"site": "N4", "mean": 1.51, "tensor": [[0.47, 0, 1.07], [0, 0.08, 0], [1.53, 0, 3.97]]}, {"site": "N5", "mean": -1.37, "tensor": [[-0.54, 0, -0.62], [-0.02, -0.56, 0.1], [-0.71, 0.1, -3.0]]}, {"site": "N6", "mean": -0.76, "tensor": [[-0.22, -0.01, 0.33], [0.01, -0.12, -0.14], [0.35, -0.12, -1.95]]}, {"site": "N7", "mean": 1.26, "tensor": [[0.18, 0.07, -0.77], [0.05, 0.02, 0.33], [-0.78, 0.38, 3.6]]}, {"site": "N8", "mean": -1.61, "tensor": [[-0.87, 0.33, 0.39], [0.21, -0.98, -0.08], [0.31, -0.07, -2.97]]}]}, "structure": {"cell": {"a": 10.97, "b": 5.635, "c": 7.185, "beta": 117.37}, "sites": [["Zn", "4c", 0.1412, 0, 0.931], ["N", "2a", 0, 0.4399, 0], ["N", "2a", 0, 0.641, 0], ["N", "2a", 0, 0.8579, 0], ["N", "2b", 0, 0.1806, 0.5], ["N", "4c", 0.0848, 0.1899, 0.6738], ["N", "4c", 0.1555, 0.6727, 0.4965], ["N", "4c", 0.1875, 0.6871, 0.6706], ["N", "4c", 0.2191, 0.7072, 0.856]], "relaxed_in": "r²SCAN", "starting_structure": "a calculated one from the Materials Cloud three-dimensional crystals database, as copied in the data set Massive Atomic Diversity"}, "ground_state": {"method": "r²SCAN", "program": "dft", "energy_above_hull_meV_per_atom": 415, "magnetic_order": "none"}, "run_times": {"this_property": ["HSE06 single point (14 atoms, 16 k-points): 10 s on 16 vCPUs (AMD EPYC).", "HSE06 DFPT permittivity and Born charges with their ground state (14 atoms, 16 k-points): 3.5 min on 16 vCPUs (AMD EPYC).", "Together these used 58 vCPU-minutes."]}}